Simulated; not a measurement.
{"formula": "Gd3ScO6", "space_group": "Cmc2_1", "property": "band gap", "method": {"name": "HSE06, without phonons or spin–orbit coupling", "program": "dft"}, "notes": ["HSE06 with spin–orbit coupling isn't set up here for magnets.", "Coordinates of k are in the reciprocal axes of the conventional cell.", "The remaining notes are on the crystal's structure and ground state.", "r²SCAN can choose the wrong magnetic order, or give one to a crystal that really has none."], "caution": "The crystal's structure or ground state is in some doubt; see the notes after the results.", "values": {"band_gap_eV": 5.23, "gap_type": "direct", "valence_top_at": "zone-boundary point k = (0, 1, 0)", "conduction_bottom_at": "zone-boundary point k = (0, 1, 0)", "least_direct_gap_eV": 5.23, "band_gap_with_spin_orbit_eV": null}, "structure": {"cell": {"a": 9.063, "b": 11.091, "c": 5.597}, "sites": [["Gd", "4a", 0, 0.1033, 0], ["Gd", "8b", 0.1993, 0.3877, 0.0514], ["Sc", "4a", 0, 0.3392, 0.5671], ["O", "4a", 0, 0.2777, 0.2264], ["O", "4a", 0, 0.4827, 0.8234], ["O", "8b", 0.1548, 0.25, 0.7412], ["O", "8b", 0.1599, 0.0135, 0.2743]], "relaxed_in": "r²SCAN", "starting_structure": "a calculated one from the Open Quantum Materials Database"}, "ground_state": {"method": "r²SCAN", "program": "dft", "energy_above_hull_meV_per_atom": 58, "band_gap_eV": 4.05, "magnetic_order": "antiferromagnetic", "kind_of_order_is_decided_in_this_method": false}, "notes_on_the_results": {"notes": ["The remaining notes are on the crystal's structure and ground state.", "The crystal lies 58 meV per atom above another structure of this formula, one built by analogy with a form of Ho₃ScO₆, in space group R-3.", "The magnetic order is undecided, since the lowest states are too close to rank with confidence.", "The gap depends on the order: in r²SCAN and on the same k-points, another state, with a net moment of 7.0 μB per formula unit, has a gap that is 0.08 eV narrower."], "on_the_method": {"known_error": "In our tests on crystals other than halides to which it gave 4 to 6 eV, HSE06 missed 14 measured band gaps by 0.4 eV on average, nearly always too narrow, and 28 edges of absorption by as much, either way."}}, "run_times": {"this_property": ["HSE06 single point with band energies (20 atoms, 16 k-points, bands at 1 k-point, spin-polarised): 2.5 min on 16 vCPUs (Intel Xeon)."]}}